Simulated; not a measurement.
{"formula": "LaVSe3", "space_group": "Pnma", "property": "electronic permittivity and Born charges", "method": {"name": "HSE06 perturbation theory, with the ions held, on the structure from r²SCAN", "program": "dft", "known_error": "In our tests of HSE06 on 15 magnetic insulators, beside four in which it gave no value or didn't finish, the electronic permittivity was typically 6% from the measured one, and no crystal's mean error was much over 10%, except in two compounds of Eu, whose values were 20 and 51% too high."}, "notes": ["The remaining notes are on the crystal's structure and ground state.", "r²SCAN can choose the wrong magnetic order, or give one to a crystal that really has none."], "caution": "The crystal's structure or ground state is in some doubt; see the notes after the results.", "values": {"electronic_permittivity": null, "refractive_index": null, "principal_refractive_indices": null, "birefringence": null, "reflectance_below_the_gap": null, "electronic_polarisability_Å3_per_formula_unit": null, "electronic_permittivity_tensor": null, "born_charges_e": null}, "structure": {"cell": {"a": 8.188, "b": 3.991, "c": 13.957}, "sites": [["La", "4c", 0.0847, 0.25, 0.1682], ["V", "4c", 0.361, 0.25, 0.9557], ["Se", "4c", 0.2022, 0.25, 0.7919], ["Se", "4c", 0.3336, 0.25, 0.5049], ["Se", "4c", 0.477, 0.25, 0.1149]], "relaxed_in": "r²SCAN", "starting_structure": "a calculated one from the Open Quantum Materials Database"}, "ground_state": {"method": "r²SCAN", "program": "dft", "energy_above_hull_meV_per_atom": 11, "magnetic_order": "ferromagnetic", "kind_of_order_is_decided_in_this_method": false}, "notes_on_the_results": {"notes": ["No permittivity is given. On the response's finer k-mesh the gap closes in HSE06.", "The remaining notes are on the crystal's structure and ground state.", "The magnetic order is undecided, since the lowest states are too close to rank with confidence.", "The gap depends on the order: in r²SCAN and on the same k-points, another state, with opposed spins and no net moment, has a gap that is 0.28 eV wider.", "Calculated moments can open a gap as narrow as this crystal's in one that is really a metal, as r²SCAN's do in TaSe₂, though a real gap may also be wider."]}, "run_times": {"this_property": ["HSE06 single point (20 atoms, 16 k-points, spin-polarised): 2.5 min on 16 vCPUs (Intel Xeon).", "HSE06 DFPT permittivity and Born charges with their ground state, stopped by an error (20 atoms, 16 k-points, spin-polarised): 13 min on 32 vCPUs (Intel Xeon).", "Together these used 7.5 vCPU-hours."]}}